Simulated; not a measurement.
{"formula": "LuBi(BO3)2", "space_group": "R-3", "property": "point defect", "of": {"defect": "Pb on Bi's site"}, "method": {"name": "HSE06 supercell at one k-point, with the atoms held where r²SCAN left them after a search in PBEsol, and corrected for its size", "program": "VASP 6.6.1, with our DFT code for the band gap and the permittivities, and pydefect 0.10.1 for the correction", "known_error": "Only two deep acceptors' levels were checked, which were 0.06 and 0.13 eV deeper than measured; it binds localised holes less deeply than our study in r²SCAN, by up to 2 eV in the widest gaps."}, "notes": ["Charges from +1 to −1 were calculated, in a supercell of 60 atoms whose images lie 9.5 Å apart. There, at one mean-value k-point, away from Γ, VASP relaxed nine defect structures with PBEsol, and then, with r²SCAN, the best at each charge that the defect held. A relaxation stops, often at its first step in the second functional, once it is predicted to gain under 4 meV more in the first or 8 meV in the second, and that gain is counted. One that runs out of steps may have up to 50 meV left. The size correction (after Kumagai and Oba) uses a static permittivity of 17.0 to 19.6 by axis.", "Spin–orbit coupling is left out, and could move a level in the 6p shell of Pb by half an eV or more, though hardly one in its 6s shell.", "Only the nearest neighbours are listed, so longer bonds may be left out.", "In such a compound of Bi, HSE06's gap may be too wide as well as too narrow, and the levels' depths err with it.", "The remaining notes are on the crystal's structure and ground state.", "With spin–orbit coupling a gap in r²SCAN is usually too narrow, so it needn't be nearer the real one than the gap without."], "caution": "Some of these results are doubtful; see the notes after them.", "structure": {"cell": {"a": 5.025, "c": 16.617}, "sites": [["Lu", "3a", 0, 0, 0], ["Bi", "3b", 0, 0, 0.5], ["B", "6c", 0, 0, 0.2528], ["O", "18f", 0.0215, 0.2844, 0.7473]], "relaxed_in": "r²SCAN", "starting_structure": "a calculated one, made by putting other elements into a structure from the Materials Project or the Crystallography Open Database and relaxing it with the learned potential PET-OMat"}, "values": {"host_band_gap_eV": 5.25, "stable_charges": [1, -1], "transition_levels": [{"charges": "+1/-1", "above_valence_band_eV": 1.34, "below_conduction_band_eV": 3.91}]}, "ground_state": {"method": "r²SCAN", "program": "our DFT code", "energy_above_hull_meV_per_atom": 11, "magnetic_order": "none"}, "notes_on_the_results": {"notes": ["VASP then ran HSE06 on four of the defect's structures and on the perfect cell, with the atoms held. Those are the states that were stable in r²SCAN or might become so, and the hybrid hasn't tested any other charge. The valence-band top is the perfect cell's highest level, moved by r²SCAN's step from its k-point to the true top, and the gap of 5.2 eV is HSE06's by our DFT code. These values leave out spin–orbit coupling, which narrows the ground state's gap by 0.92 eV.", "As the Fermi level rises through the gap, the defect's charge goes from +1 to −1. (+1/−1) lies 1.34 eV above the valence-band top and 3.91 eV below the conduction-band bottom. It takes more than one electron at once (negative U), and there the charge 0 lies 0.13 eV higher.", "Counting from the valence-band top, the study from r²SCAN's energies, in the same gap, has (+1/0) unsettled at 1.23 eV; (0/−1) at 1.49 eV. That study's energy at a charge of 0 isn't plain r²SCAN's, whose self-interaction tends to spread a carrier. The trapped hole's energy is taken from its orbital, as calculated in the same structure without that carrier.", "At a charge of −1, it has 6 O at 2.52 Å, where Bi had 6 O at 2.39 Å. At a charge of +1, it has 6 O at 2.22 to 2.26 Å, where Bi had 6 O at 2.39 Å.", "With self-interaction taken out, the study in r²SCAN traps a hole 1.49 eV from the valence-band top, at a charge of 0. Methods can differ by half an eV or more on such a carrier, even on one structure.", "The remaining notes are on the crystal's structure and ground state.", "Without spin–orbit coupling, a wide gap in r²SCAN of an oxide of Bi is typically within about 10% of the measured edge of absorption."]}, "run_times": {"this_property": ["Our DFT code, r²SCAN single point (10 atoms, 81 k-points): 4 s on 4 vCPUs (Intel Xeon).", "Our DFT code, HSE06 single point with band energies (10 atoms, 50 k-points, bands at 2 k-points): 34 s on 16 vCPUs (Intel Xeon).", "Our DFT code, r²SCAN single point with band energies (10 atoms, 196 k-points, bands at 4 k-points): 22 s on 4 vCPUs (Intel Xeon).", "Our DFT code, r²SCAN DFPT Γ-point phonons, permittivity and Born charges with their ground state (10 atoms, 81 k-points, further k-points of its own for the field's response): 17 s on 16 vCPUs (Intel Xeon).", "pydefect, finite-size charge corrections, 16 runs: 2 to 5 s each on 4 vCPUs, summing to 44 s.", "Its runs, timed or not, include those on the perfect crystal, and the semilocal search for the defect's structures."]}}